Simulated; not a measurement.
{"formula": "Ti3Au2In", "space_group": "P4/mmm", "property": "magnetic ground state among collinear orders", "method": {"name": "r²SCAN", "program": "dft", "known_error": "On metals with no moment on V to Ni or in an f shell in our tests, it told rightly whether a magnet has a net moment or is an antiferromagnet in 4 of 7, gave moments to 7 of 18 that have no magnetic order, and made weak magnets' moments several times too large. Its competing phases and elements may have used any of our builds. Put on one zero, their energies agreed within 0.13 meV per atom in nine of ten, but about one magnetic run in fifty ended in another state."}, "notes": ["The moments are spins alone, and a site's is that within a sphere whose radius is about 0.4 of its atom's shortest bond.", "A label such as Ti1 counts that element's sites, in the structure's order.", "The values with spin–orbit coupling rest on a further run, with no atom moved and the spins started along c. All the others leave it out.", "r²SCAN can give a metal moments that are too large, or that the real one lacks, and can choose the wrong order."], "caution": "Some of these results are doubtful; see the notes after them.", "values": {"magnetic_order": "antiferromagnetic", "kind_of_order_is_decided_in_this_method": false, "net_moment_μB_per_formula_unit": 0.0, "site_moments_μB": {"Ti1": [0.83, -0.83], "Ti2": [0.89, -0.89]}, "with_spin_orbit": {"sizes_of_spin_moments_μB": {"Ti": 0.84}}, "without_it_on_the_same_k_points": {"sizes_of_spin_moments_μB": {"Ti": 0.85}}, "list_of_orders": [{"order": "the ground state's order (spins opposed in none of the Ti1–Ti1 pairs at 2.94 Å, all of the Ti1–Ti2 pairs at 3.91 Å and all of the Ti2–Ti2 pairs at 4.43 Å)", "energy_meV_per_magnetic_atom": -12.0}, {"order": "spins opposed in none of the Ti1–Ti1 pairs at 2.94 Å, half of the Ti1–Ti2 pairs at 3.91 Å and all of the Ti2–Ti2 pairs at 4.43 Å", "energy_meV_per_magnetic_atom": -11.1}, {"order": "spins opposed in none of the Ti1–Ti1 pairs at 2.94 Å, all of the Ti1–Ti2 pairs at 3.91 Å and none of the Ti2–Ti2 pairs at 4.43 Å", "energy_meV_per_magnetic_atom": -7.3}, {"order": "parallel spins", "energy_meV_per_magnetic_atom": 0}, {"order": "spins opposed in all of the Ti1–Ti1 pairs at 2.94 Å, none of the Ti1–Ti2 pairs at 3.91 Å and all of the Ti2–Ti2 pairs at 4.43 Å (0.2 to 0.5 μB on Ti)", "energy_meV_per_magnetic_atom": 85}]}, "structure": {"cell": {"a": 2.944, "c": 12.243}, "sites": [["Ti", "1a", 0, 0, 0], ["Ti", "2g", 0, 0, 0.3191], ["Au", "2h", 0.5, 0.5, 0.1611], ["In", "1d", 0.5, 0.5, 0.5]], "relaxed_in": "r²SCAN", "starting_structure": "a calculated one from the Alexandria database"}, "ground_state": {"method": "r²SCAN", "program": "dft", "energy_above_hull_meV_per_atom": 42}, "notes_on_the_results": {"notes": ["By their coarse meshes of k-points, the list's energies can be several meV off.", "The magnetic order is undecided, since the lowest states are too close to rank with confidence. One of them has a net moment of 1.0 μB per formula unit, and the values are for another. Spins are parallel out to 2.94 Å, and opposed in all of the Ti1–Ti2 pairs at 3.91 Å and in none of the Ti1–Ti1 pairs at 4.16 Å. The spins form alternating (001) layers, 3.9 to 4.4 Å apart.", "This is the lowest state found from 14 collinear starts. The list's distances and energies, per Ti, are from rougher runs with fewer k-points, on the structure relaxed from parallel spins. With the full k-points, and relaxed only where that promised a gain, this state lies 12.6 meV per Ti below parallel spins. Relaxing this order promised next to no gain, so its structure is the one to which the parallel start relaxed. The list leaves out further states, from −6.4 up."]}}